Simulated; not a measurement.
{"formula": "Mg2TeS", "space_group": "I-42d", "property": "surface energy and band edges", "of": {"face": "(1 0 1)", "termination": "half a plane of Mg, with Te at 0.68 Å beneath it as cut"}, "method": {"name": "r²SCAN+rVV10 on a slab, with HSE06 for the band edges that are marked so", "program": "dft", "known_error": "In our tests on ten faces, ionisation energies were on average 0.4 eV off in HSE06 and 0.8 in r²SCAN, and up to 1.1 and 1.7 too low (MgO), and seven faces' affinities 0.3 and 0.4 eV off on average, and up to 0.9 and 1.2; the surface energy is untested."}, "notes": ["The band edges are the crystal's own, and leave out the face's states in the gap.", "The cut leaves half of one plane on each side, and a face that ends in a whole plane can have very different values.", "The cut breaks 7.4 Mg–Te (2.77 Å) and 2.5 Mg–S (2.47 Å) bonds per nm², for the two new faces together.", "The slab is bare and stoichiometric. A learned potential (PET-OMat) chose its cut and starting positions, from which r²SCAN+rVV10 relaxed it, with its middle held. A reconstruction may have been missed.", "The remaining notes are on the crystal's structure and ground state.", "The gap in r²SCAN+rVV10 is typically 20 to 30% too narrow, by our tests.", "With spin–orbit coupling a gap in r²SCAN+rVV10 is usually too narrow, so it needn't be nearer the real one than the gap without."], "caution": "Some of these results are doubtful; see the notes after them.", "structure": {"cell": {"a": 6.052, "c": 11.97}, "sites": [["Mg", "8d", 0.2935, 0.25, 0.125], ["Te", "4a", 0, 0, 0], ["S", "4b", 0, 0, 0.5]], "relaxed_in": "r²SCAN+rVV10", "starting_structure": "a calculated one from the Alexandria database", "slab": {"atoms": 64, "thickness_A": 21.6, "surface_cell": {"a": 6.05, "b": 13.41, "gamma": 90.0}}}, "values": {"surface_energy_J_per_m2": 0.74, "ionisation_energy_eV": 6.15, "electron_affinity_eV": 3.04, "ionisation_energy_hse06_eV": 6.4, "electron_affinity_hse06_eV": 3.0, "gap_at_face_eV": 2.68, "filled_surface_states_above_valence_top_eV": 0.12, "empty_surface_states_below_conduction_bottom_eV": 0.31, "tensile_surface_stress_averaged_over_directions_N_per_m": 1.1, "outer_atoms_move_out_from_slab_middle_A": {"Mg": -0.67}}, "ground_state": {"method": "r²SCAN+rVV10", "program": "dft", "energy_above_hull_meV_per_atom": 55, "magnetic_order": "none"}, "notes_on_the_results": {"notes": ["Relaxing moves Te atoms by up to 1.5 Å, so the values are of a face that has rearranged, and may no longer end as it was cut.", "The values leave out spin–orbit coupling, which takes the crystal's gap from 3.11 to 3.00 eV, and can move both band edges.", "Another cut of this face gives 0.69 J/m², as the mean of its two sides.", "The remaining notes are on the crystal's structure and ground state.", "Learned potentials relaxed some other structures of this formula and put them higher, and DFT didn't calculate them, so one may still be lower."]}, "run_times": {"this_property": ["The learned potential PET-OMat, first guess at the structure, which DFT may not use (8 atoms): 7 s on 4 vCPUs (Intel Xeon).", "The learned potential PET-OMat, screening and relaxations of candidate slabs, 4 runs (at most 128 atoms): from 32 s (1 face) to 5.5 min (13 faces) on 16 vCPUs, summing to 7.7 min.", "r²SCAN+rVV10 relaxation in a fixed cell (24 atoms, 9 k-points, cell with vacuum, 4 steps): 48 s on 4 vCPUs (Intel Xeon 6975P-C).", "r²SCAN+rVV10 single point, 2 runs: 23 s (8 atoms, 54 k-points) and 47 s (24 atoms, 9 k-points, cell with vacuum) on 4 vCPUs.", "r²SCAN+rVV10 relaxation in a fixed cell, 7 runs (cell with vacuum): from 16 s (24 atoms, 9 k-points, 5 steps) to 70 s (64 atoms, 6 k-points, 6 steps) on 16 vCPUs (AMD EPYC), summing to 4.9 min.", "r²SCAN+rVV10 single point, 9 runs (cell with vacuum): from 12 s (24 atoms, 16 k-points) to 47 s (64 atoms, 6 k-points) on 16 vCPUs (AMD EPYC), summing to 4.2 min.", "r²SCAN+rVV10 single point, 6 runs: from 12 s (8 atoms, 80 k-points) to 35 s (48 atoms, 2 k-points, cell with vacuum) on 4 vCPUs, summing to 2.2 min.", "r²SCAN+rVV10 single point with band energies, 4 runs (cell with vacuum): from 36 s (32 atoms, 16 k-points, bands at 16 k-points) to 1.9 min (64 atoms, 6 k-points, bands at 17 k-points) on 16 vCPUs (AMD EPYC), summing to 5.0 min.", "r²SCAN+rVV10 single point with band energies, 2 runs (8 atoms, bands at 1 k-point): 7 s (3×3×3 k-mesh) and 7 s (32 k-points) on 4 vCPUs (AMD EPYC).", "HSE06 single point with band energies (8 atoms, 3×3×3 k-mesh, bands at 2 k-points): 9 s on 16 vCPUs (AMD EPYC).", "HSE06 single point, 4 runs (cell with vacuum): from 27 s (24 atoms, 4 k-points) to 1.9 min (48 atoms, 4 k-points) on 16 vCPUs (AMD EPYC), summing to 3.9 min.", "Together these used 7.2 vCPU-hours.", "These runs were for 4 cuts of its faces together."]}}